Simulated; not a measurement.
{"material": "amorphous SiO₂/largely crystalline HfO₂ with an oxide layer of 50% Tb and 50% W", "family": "dipole layers between amorphous silica and largely crystalline hafnia", "design": {"dopant": "W", "codopant": "Tb", "share": 50}, "added_cations_1e14_per_cm2": {"Tb": 3.63, "W": 3.63}, "method": "Learned potentials made this structure. NEP89 quenched the two films, and PET-MAD relaxed them, and then, with every mass set to 25 u, melted the middle of the stack at 5000 K, held it at 3200 K for 4.5 ps, cooled it to 1400 K in 9 ps and then to 100 K, and relaxed it. r²SCAN in our DFT code at 500 eV (PAW, Γ point, dipole correction) then relaxed it for up to 12 steps, towards 0.12 eV/Å. Atoms tagged 0 stayed where the potentials put them, and those tagged 2 moved as one body. The undoped stacks' and crystalline oxides' values were calculated beforehand in our DFT code, with the same PAW files. A threshold shift is the vacuum step of a blank, which is the same stack with a layer of HfO₂, less this stack's. The learned potential is poor for open 4f shells, so it melted Y in place of Tb, and only the DFT relaxation tells the two apart. There Tb is trivalent, with its 4f electrons held in the core, so their levels are left out of the gap.", "check_against_measurements": "This method missed its check: for six elements, differences between mean shifts were 0.32 V off, where 0.25 was allowed and predicting no change gives 0.44. That supports a large change's direction, and not its size. The other quantities are unchecked. No measured shift was compared for Tb. No measured shift was compared for W.", "limits": "There is no silicon channel, gate metal or fixed charge, and the layer was put at the interface by hand. The potentials have no explicit long-range electrostatics. PET-MAD's energies favour large dipoles more than r²SCAN's do, so it probably exaggerates differences between layers. The slab's free faces can set its gap. The melt's height is fixed by an assumed volume for each oxide, which the added thickness mostly repeats.", "note": "This is one small glass. Its step scatters from glass to glass by 0.6 to 1.2 V, depending on the layer, so only the mean of many is a prediction. A state's shares are as our DFT code divides it among the atoms, and another division would give other shares.", "caution": "Some of these results are doubtful; see the notes after them.", "zero_of_the_shifts": "The blank only adds HfO₂ to HfO₂, which should shift nothing, yet its vacuum step lies 0.26 ± 0.05 V from that of the stack with no layer, for an unknown cause. So the zero of these shifts is unsure by about that much, and those from the blank were mostly more negative than the measured ones. This layer's mean shift is negative from the blank and positive from the stack with no layer, so the calculation doesn't show which way it moves a threshold.", "threshold_shift_of_all_cells_V": {"mean": -0.208, "standard_error": 0.063, "cells": 125, "mean_from_the_stack_with_no_layer": 0.048}, "r2SCAN": {"vacuum_step_hafnia_less_silica_eV": -1.793, "slab_gap_eV": 3.62, "highest_filled_state_shares": {"Si": 0.01, "O": 0.95, "Hf": 0.03, "W": 0.01, "Tb": 0.01}, "lowest_empty_state_shares": {"Si": 0.02, "O": 0.42, "Hf": 0.0, "W": 0.55, "Tb": 0.01}, "threshold_shift_V": -0.139, "largest_force_left_eV_per_angstrom": 0.771, "dopants": {"Tb": {"effective_coordination_number": 5.32, "oxygen_bond_angstrom": 2.268, "share_of_its_oxygens_on_Si": 0.14, "share_of_its_oxygens_on_Hf": 0.57}, "W": {"effective_coordination_number": 3.9, "oxygen_bond_angstrom": 1.783, "share_of_its_oxygens_on_Si": 0.19, "share_of_its_oxygens_on_Hf": 0.19}}, "Si_O_Si_bridges": 44, "oxygens_on_one_Si": 8, "O_O_bonds": 0}, "structure_from_the_learned_potentials": {"cell_angstrom": [10.5, 10.5, 30.0], "elements": "Si O O O O Si Si O O O Si O Si O O Si Si O Si Si O O O O O O O Si O O Si O O O O O O O Si O Si Si O O Si O Si O O O O Si O O O O Si O O O Si O O Si O O Si O O Si Si Si O Hf Hf O O O O O O O O Hf O Hf O O O O O Hf O Hf O Hf O O O O O Hf Hf O O Hf Hf O O O O O Hf Hf O O O O Hf Hf O O O O Hf Hf O O O O Hf Hf O O Hf Hf O Hf Hf O O O Hf O O W O O Tb Tb W O O O Tb O O O W O O O O O O O O O W Tb", "tags": "00000101101101110010101010110010110000110110010101101101111000011010010022122212111111222121212112212111221211122211112212211211122222211221221111111111111111111111111111", "positions_angstrom": [[2.89, 8.423, 5.789], [7.888, 6.806, 6.137], [8.286, 2.009, 7.115], [9.665, 8.575, 5.641], [4.387, 8.602, 5.213], [7.709, 9.25, 12.878], [6.776, 9.222, 8.67], [4.179, 3.287, 9.806], [0.59, 4.227, 12.897], [8.072, 8.752, 7.806], [10.349, 8.716, 17.744], [10.098, 4.678, 10.44], [1.938, 3.24, 6.856], [5.218, 10.239, 11.096], [1.253, 1.36, 16.502], [9.223, 5.938, 9.919], [1.843, 8.073, 8.33], [3.144, 2.26, 6.376], [10.336, 8.604, 11.293], [1.388, 6.0, 6.331], [6.313, 2.098, 10.552], [4.971, 0.527, 5.624], [1.194, 8.209, 12.1], [1.742, 9.541, 5.431], [7.893, 5.86, 10.983], [8.966, 5.626, 8.325], [9.903, 7.394, 10.222], [10.238, 3.607, 11.664], [0.643, 9.047, 7.789], [0.4, 2.81, 6.552], [0.459, 1.024, 10.078], [2.182, 4.626, 6.093], [4.006, 7.986, 11.664], [7.574, 9.223, 14.443], [7.006, 9.18, 5.378], [5.868, 2.868, 6.068], [1.496, 6.551, 7.862], [10.315, 5.756, 6.033], [2.481, 7.502, 11.404], [6.047, 8.181, 9.722], [8.16, 8.385, 6.212], [6.614, 0.56, 10.901], [0.162, 8.818, 16.154], [10.125, 0.452, 6.161], [8.85, 5.644, 6.702], [2.066, 1.361, 9.93], [0.329, 9.528, 6.251], [2.244, 7.968, 9.856], [4.987, 1.571, 8.127], [10.318, 2.081, 11.144], [2.459, 5.974, 11.863], [9.874, 1.693, 7.133], [0.104, 10.015, 10.53], [6.534, 8.27, 12.271], [2.157, 7.042, 5.353], [7.312, 10.469, 9.547], [5.394, 8.613, 11.17], [2.045, 3.619, 11.116], [5.938, 4.278, 12.75], [5.635, 9.435, 7.543], [4.702, 1.822, 6.535], [6.578, 3.609, 8.429], [3.113, 8.473, 7.406], [2.184, 4.504, 12.51], [5.643, 3.691, 16.852], [1.97, 3.516, 8.441], [2.602, 2.913, 9.805], [10.328, 1.296, 8.618], [8.047, 4.34, 6.238], [5.534, 2.648, 9.234], [7.188, 3.207, 6.96], [5.518, 9.542, 5.93], [3.488, 2.299, 22.959], [10.488, 0.829, 24.352], [1.972, 7.717, 19.36], [6.984, 2.299, 22.964], [5.233, 4.786, 24.729], [5.239, 7.228, 24.78], [6.848, 9.269, 19.253], [5.24, 10.036, 24.725], [8.689, 3.617, 12.369], [2.721, 9.691, 15.913], [8.988, 8.89, 20.984], [3.45, 10.432, 20.737], [5.01, 1.147, 20.782], [0.014, 4.886, 20.675], [10.485, 4.827, 22.772], [10.482, 7.55, 22.967], [10.493, 10.078, 22.768], [8.692, 0.96, 20.886], [1.74, 10.033, 24.723], [5.177, 8.099, 19.159], [3.485, 4.828, 22.773], [3.324, 4.908, 20.636], [10.486, 2.302, 22.966], [7.114, 5.042, 20.702], [7.778, 5.703, 14.182], [3.486, 7.548, 22.969], [8.734, 4.786, 24.727], [4.524, 1.213, 15.092], [6.99, 7.546, 22.96], [5.296, 2.904, 18.682], [8.336, 7.734, 19.459], [1.717, 3.712, 21.173], [1.74, 1.975, 24.775], [3.489, 0.829, 24.35], [4.392, 0.059, 16.621], [8.732, 7.231, 24.787], [6.512, 6.801, 20.068], [7.261, 4.143, 18.926], [8.719, 3.626, 21.136], [3.492, 10.073, 22.768], [6.986, 6.08, 24.356], [8.734, 3.416, 23.254], [5.278, 4.068, 20.92], [3.472, 9.217, 19.095], [1.708, 8.921, 21.111], [10.375, 3.812, 19.037], [6.985, 0.831, 24.354], [8.736, 8.666, 23.251], [5.155, 9.014, 21.113], [1.734, 4.783, 24.728], [8.74, 10.039, 24.72], [1.97, 6.807, 17.5], [8.749, 2.43, 19.397], [1.735, 8.664, 23.251], [6.704, 0.464, 16.557], [10.246, 1.213, 18.965], [1.552, 6.154, 20.547], [5.234, 1.98, 24.782], [5.235, 3.418, 23.254], [5.239, 8.664, 23.253], [1.73, 7.225, 24.781], [6.986, 10.076, 22.771], [10.481, 6.079, 24.357], [6.778, 0.162, 20.685], [3.455, 3.702, 19.094], [1.737, 3.417, 23.252], [3.483, 6.078, 24.359], [1.966, 3.983, 16.791], [8.734, 1.979, 24.781], [6.987, 4.824, 22.772], [0.039, 10.421, 20.536], [3.238, 3.949, 13.541], [1.815, 1.02, 20.478], [1.095, 10.394, 15.52], [8.867, 9.27, 17.938], [1.146, 0.224, 13.85], [7.768, 4.892, 16.827], [4.838, 3.219, 14.737], [7.52, 4.973, 12.605], [5.236, 8.728, 17.141], [1.696, 5.984, 14.804], [0.906, 9.482, 18.7], [7.31, 8.732, 16.464], [3.816, 6.645, 19.635], [7.267, 2.66, 14.699], [8.902, 6.122, 20.594], [7.981, 1.548, 15.88], [8.564, 2.664, 17.156], [7.513, 0.26, 12.208], [10.272, 7.331, 18.639], [4.059, 1.384, 18.043], [9.91, 5.34, 16.423], [6.873, 1.614, 19.168], [9.401, 0.651, 15.373], [7.521, 6.872, 17.59], [9.144, 8.711, 12.357], [1.211, 5.538, 16.388], [1.631, 2.395, 18.485]]}, "structure_after_r2SCAN": {"cell_angstrom": [10.5, 10.5, 30.0], "elements": "Si O O O O Si Si O O O Si O Si O O Si Si O Si Si O O O O O O O Si O O Si O O O O O O O Si O Si Si O O Si O Si O O O O Si O O O O Si O O O Si O O Si O O Si O O Si Si Si O Hf Hf O O O O O O O O Hf O Hf O O O O O Hf O Hf O Hf O O O O O Hf Hf O O Hf Hf O O O O O Hf Hf O O O O Hf Hf O O O O Hf Hf O O O O Hf Hf O O Hf Hf O Hf Hf O O O Hf O O W O O Tb Tb W O O O Tb O O O W O O O O O O O O O W Tb", "tags": "00000101101101110010101010110010110000110110010101101101111000011010010022122212111111222121212112212111221211122211112212211211122222211221221111111111111111111111111111", "positions_angstrom": [[2.89, 8.423, 5.789], [7.888, 6.806, 6.137], [8.286, 2.009, 7.115], [9.665, 8.575, 5.641], [4.387, 8.602, 5.213], [7.814, 9.311, 12.794], [6.776, 9.222, 8.67], [4.188, 3.323, 9.78], [0.57, 4.344, 12.823], [8.072, 8.752, 7.806], [10.694, 9.926, 17.502], [10.227, 4.71, 10.328], [1.938, 3.24, 6.856], [5.24, 10.265, 11.121], [1.607, 2.499, 16.087], [9.35, 5.98, 9.862], [1.843, 8.073, 8.33], [3.144, 2.26, 6.376], [10.416, 8.629, 11.197], [1.388, 6.0, 6.331], [6.302, 2.134, 10.558], [4.971, 0.527, 5.624], [1.264, 8.348, 12.064], [1.742, 9.541, 5.431], [8.066, 6.001, 10.954], [8.966, 5.626, 8.325], [10.091, 7.411, 10.115], [10.263, 3.659, 11.574], [0.643, 9.047, 7.789], [0.4, 2.81, 6.552], [0.495, 1.059, 10.056], [2.182, 4.626, 6.093], [4.064, 7.968, 11.692], [7.875, 9.374, 14.357], [7.006, 9.18, 5.378], [5.868, 2.868, 6.068], [1.496, 6.551, 7.862], [10.315, 5.756, 6.033], [2.522, 7.596, 11.367], [6.081, 8.205, 9.763], [8.16, 8.385, 6.212], [6.621, 0.596, 10.867], [0.298, 9.961, 15.889], [10.125, 0.452, 6.161], [8.85, 5.644, 6.702], [2.103, 1.372, 9.908], [0.329, 9.528, 6.251], [2.33, 8.084, 9.829], [4.987, 1.571, 8.127], [10.35, 2.12, 11.106], [2.35, 6.04, 11.635], [9.874, 1.693, 7.133], [0.147, 10.05, 10.471], [6.573, 8.343, 12.329], [2.157, 7.042, 5.353], [7.28, 10.515, 9.493], [5.434, 8.644, 11.211], [2.095, 3.599, 11.138], [5.962, 4.837, 12.581], [5.635, 9.435, 7.543], [4.702, 1.822, 6.535], [6.578, 3.609, 8.429], [3.113, 8.473, 7.406], [2.145, 4.634, 12.404], [5.993, 4.742, 16.512], [1.97, 3.516, 8.441], [2.624, 2.924, 9.795], [10.328, 1.296, 8.618], [8.047, 4.34, 6.238], [5.534, 2.659, 9.225], [7.188, 3.207, 6.96], [5.518, 9.542, 5.93], [3.836, 3.654, 22.638], [10.836, 2.184, 24.031], [2.331, 8.971, 19.056], [7.332, 3.653, 22.642], [5.581, 6.141, 24.408], [5.587, 8.582, 24.458], [7.185, 10.521, 18.94], [5.588, 11.39, 24.404], [8.714, 3.73, 12.175], [2.818, 10.644, 15.63], [9.276, 10.227, 20.73], [3.805, 11.731, 20.399], [5.377, 2.433, 20.338], [0.366, 6.187, 20.35], [10.833, 6.181, 22.45], [10.83, 8.905, 22.645], [10.841, 11.432, 22.446], [9.079, 2.274, 20.542], [2.088, 11.388, 24.402], [5.538, 9.329, 18.919], [3.833, 6.182, 22.452], [3.688, 6.153, 20.316], [10.834, 3.656, 22.644], [7.438, 6.268, 20.374], [8.058, 6.134, 13.996], [3.834, 8.902, 22.648], [9.082, 6.141, 24.406], [4.921, 1.916, 14.91], [7.338, 8.901, 22.639], [5.62, 4.009, 18.328], [8.689, 8.982, 19.25], [2.064, 5.0, 20.845], [2.088, 3.329, 24.454], [3.837, 2.183, 24.029], [4.416, 0.964, 16.474], [9.08, 8.585, 24.465], [6.846, 8.061, 19.837], [7.574, 5.388, 18.58], [9.065, 4.908, 20.799], [3.84, 11.427, 22.447], [7.334, 7.435, 24.035], [9.082, 4.771, 22.933], [5.616, 5.332, 20.709], [3.843, 10.504, 18.732], [2.069, 10.224, 20.768], [10.735, 5.102, 18.714], [7.333, 2.186, 24.033], [9.084, 10.021, 22.93], [5.477, 10.32, 20.796], [2.082, 6.137, 24.406], [9.088, 11.394, 24.398], [2.31, 8.09, 17.171], [9.122, 3.732, 19.043], [2.083, 10.018, 22.93], [7.166, 1.731, 16.349], [10.602, 2.488, 18.593], [1.921, 7.428, 20.254], [5.582, 3.334, 24.46], [5.583, 4.773, 22.933], [5.587, 10.019, 22.931], [2.078, 8.58, 24.46], [7.335, 11.431, 22.45], [10.829, 7.433, 24.036], [7.181, 1.438, 20.34], [3.864, 4.943, 18.783], [2.085, 4.771, 22.93], [3.831, 7.433, 24.038], [2.3, 5.228, 16.518], [9.082, 3.334, 24.46], [7.335, 6.179, 22.451], [0.387, 11.719, 20.175], [3.178, 4.348, 13.551], [2.154, 2.298, 20.142], [1.276, 11.506, 15.186], [9.278, 10.563, 17.848], [1.402, 1.227, 13.506], [8.112, 6.207, 16.446], [4.977, 3.995, 14.584], [7.658, 5.171, 12.579], [5.577, 9.871, 16.89], [2.094, 7.114, 14.482], [1.322, 10.741, 18.32], [7.709, 10.018, 16.314], [4.153, 7.89, 19.302], [7.422, 3.606, 14.291], [9.227, 7.382, 20.35], [8.347, 2.772, 15.582], [8.979, 3.983, 16.743], [7.587, 0.307, 12.126], [10.658, 8.58, 18.452], [4.287, 2.582, 17.684], [10.272, 6.675, 16.122], [7.288, 2.841, 18.807], [9.652, 1.701, 15.046], [7.919, 8.139, 17.411], [9.168, 8.704, 12.18], [1.577, 6.791, 16.078], [2.002, 3.626, 18.108]]}, "notes_on_the_results": {"known_limit": "Where our DFT code holds a lanthanide's 4f shell in the core, it uses pslibrary's PAW files with an added f projector. That projector was set by agreement with VASP, so a repeat in VASP isn't wholly independent. "}, "run_times": ["melt and quench of 2 cells with the learned potential PET-MAD, 64 runs (170 atoms): 2,822 to 5,839 s each on 4 vCPUs (AMD EPYC, Intel Xeon).", "r²SCAN relaxation in our DFT code, 128 runs (170 atoms): 163 to 1,241 s each on 16 vCPUs (AMD EPYC, Intel Xeon).", "HSE06 single point in our DFT code, 3 runs (170 atoms): 606 to 1,069 s each on 16 vCPUs (AMD EPYC, Intel Xeon)."]}